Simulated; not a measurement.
{"fragment": "CH3CH2I", "formula": "C2H5I", "covered_by": "dmpd*, 2 in the cell, or 1.3 a nm²", "abbreviations": {"dmpd": "2,4-dimethylpentadienyl, C7H11"}, "face": "Ru(0001)", "about": "Part of a network of reactions for the thermal atomic layer deposition of Ru on itself. The slab was cut from the crystal at rev-vdW-DF2's lattice (a = 2.711, c = 4.276 Å), and is 6.4 Å thick, with its lowest 50% of atoms held. In rev-vdW-DF2's tests of this slab with Cl, CO and an adatom, a finer k-mesh than the energies' moved an energy of adsorption by up to 0.01 eV (0.5%), a wider cell (where the site was the same) by 0.01 eV (0.6%), and more held layers by 0.07 eV (3.3%), where the percentages are of those energies' mean size.", "method": "Plane-wave PAW DFT in our DFT code. rev-vdW-DF2 made the structures and vibrations, from starts that learned potentials proposed, and r²SCAN+rVV10, optB88-vdW and RPBE are single points on those structures. optB88-vdW is close kin to rev-vdW-DF2, so their agreement shows little. RPBE has no dispersion, so it binds large fragments too weakly, to the slab and to each other. A star marks what is adsorbed. Energies are electronic, with no zero-point energy unless they say so. PET-MAD ran with D3 dispersion. The slab is Ru100, with its lowest 50 atoms held, in a cell of 1.59 nm² by 25 Å, with a dipole correction. Its k-mesh is 2×2 shifted for structures and 3×3 shifted for energies, which are extrapolated from a Gaussian smearing of 0.2 eV. Each energy had a search for lower electronic states. rev-vdW-DF2's also tested for a magnet, and the other methods have spin only where it found one. In a bond or a structure the slab's atoms are marked (s) and the layer's (l), and z is from the slab's highest atom under the layer alone. Atoms count as bonded within 1.22 times the sum of their covalent radii plus 0.1 Å, and hollows of different stacking aren't told apart. Wavenumbers are with the slab held still, so by the reduced mass the stretch of a bond to one of its atoms is too low, by up to about half where that atom is much the lighter. The layer is held still too, so the stretch of a heavy atom's bond to one of its light atoms can be several times too low. The layer's copies are spectators, and whatever the equation names is added to them. Every structure has that same count, which stay whole on the slab but are arranged anew, and its energy is taken against the layer alone, as its own search arranged it, which needn't be the lowest way. What is added can squeeze the spectators into the rest of a small cell, which can cost more than on a wide face at this coverage. Only a metal atom that is added, bare or in a complex, may bond to spectators, and not if one of its ligands is their like. Any other bond to one counts as another species, and so as another step. Whether such a layer would form, or last at a process's temperature, isn't tested here.", "the_layer_alone_in_rev-vdW-DF2": {"copies_by_their_bonds": {"C to 1 Ru (×3); C to 3 Ru (×2); H to 1 Ru": 2}}, "known_errors": ["Against 9 binding energies of H, O and small molecules on Ru, Rh and Ir, derived from measurements, the mean absolute error was 0.33 eV (29% of the mean size) in rev-vdW-DF2, 0.49 (43%) in r²SCAN+rVV10, 0.33 (29%) in optB88-vdW and 0.29 (25%) in RPBE. In rev-vdW-DF2, all of them were too strong. RPBE's error is mostly that of NH₃ and two alkanes, which it binds too weakly or not at all. In rev-vdW-DF2, 7 differences between them of over 0.2 eV (0.61 on average) were 25% off, and 100% had the right sign. So rev-vdW-DF2 missed our pass mark (0.2 eV and 25%, with differences under 50% off and 85% right in sign). Trends between faces are barely tested. No measured case had a halogen, a precursor or a large ligand, or was on Mo or a compound.", "That check is of clean faces. Among spectators only two values were checked, water's binding among O on Ru and CO's barrier to burning among O on Rh (with 0.44 of a layer, against the measured 0.5), and the mean absolute error was 0.18 eV (20% of the mean size) in rev-vdW-DF2, 0.33 (37%) in r²SCAN+rVV10, 0.18 (21%) in optB88-vdW and 0.27 (30%) in RPBE. These are too few for a pass.", "A lower arrangement may exist. A fragment that is no step's reactant has seldom had such a start.", "Of 161 random states and tops on covered faces, a search twice as long from another seed found one lower by over 0.1 eV for 29 (18%), by 1.12 eV at most, and only a higher one for 25. It found one for 1 of the 2 that had none.", "In 14 random cases with no spin in the narrower cells, VASP's r²SCAN+rVV10 gave the saddles' heights over their two ends within 0.008 eV of this program's on average (1.0% of their mean size), and 0.04 eV at worst."], "search": "The learned potential PET-MAD relaxed 73 starts, and then 32 changes to the lowest. Another learned potential relaxed the lowest again. DFT relaxed 4 of the proposed structures.", "reaction": "CH3CH2I(g) → CH3CH2I*", "its_energy_eV": {"covered": {"rev-vdW-DF2": -1.29, "r²SCAN+rVV10": -1.46, "optB88-vdW": -1.29, "RPBE": -0.24, "range": "1.22 eV, 114% of their mean size (0.17 eV without RPBE)", "signs": "agree"}, "clean": {"rev-vdW-DF2": -1.43, "r²SCAN+rVV10": -1.64, "optB88-vdW": -1.4, "RPBE": -0.44}}, "rise_from_the_clean_face_eV": {"rev-vdW-DF2": 0.14, "r²SCAN+rVV10": 0.18, "optB88-vdW": 0.1, "RPBE": 0.2, "range": "0.10 eV, 65% of their mean size (0.08 eV without RPBE)", "signs": "agree"}, "in_rev-vdW-DF2": {"bonded": "I to 3 Ru", "bonded_on_the_clean_face": "I to 3 Ru", "bonds_to_the_slab_Å": {"I8–Ru(s)": [2.69, 2.72, 3.15]}, "own_bonds_Å": {"C1–H2": 1.1, "C1–H3": 1.1, "C1–H4": 1.1, "C1–C5": 1.5, "C5–H6": 1.1, "C5–H7": 1.1, "C5–I8": 2.31}, "bader_charge_e": 0.03, "bader_charges_e": {"C1": 0.02, "H2": 0.02, "H3": -0.0, "H4": 0.0, "C5": -0.15, "H6": 0.02, "H7": 0.03, "I8": 0.08}, "work_function_eV": {"the_layer_alone": 3.85, "with_it": 3.52}, "wavenumbers_cm-1": "31 45 63 78 108 120 207 233 345 692 879 918 1019 1103 1189 1348 1399 1421 1421 2885 2924 2937 2989 3029", "to_the_nearest_spectators_Å": ["H7–H(l) 2.77", "H7–H(l) 3.16"], "structure_Å": "C1 0.00 0.00 3.64; H2 0.32 0.50 2.71; H3 -0.41 0.76 4.32; H4 0.90 -0.42 4.12; C5 -0.99 -1.10 3.35; H6 -1.45 -1.56 4.23; H7 -0.63 -1.85 2.64; I8 -2.80 -0.25 2.21; Ru(s) -3.23 -1.61 -0.10; Ru(s) -4.63 0.78 -0.14; Ru(s) -1.86 0.76 -0.10; H(l) 1.41 -3.73 2.68; H(l) -1.90 -4.69 2.09"}, "notes": ["Some of the clean face's values are from a cell of another width."], "run_times": ["a search for a fragment's layers with the learned potential PET-MAD (244 atoms): 5,777 s on 16 vCPUs (AMD EPYC).", "anneals by molecular dynamics, and relaxations with a learned potential, and not DFT (136 atoms): 109 s on one shared H100.", "relaxations with a learned potential, and not DFT, 2 runs (136 to 144 atoms): 1 to 3 s each on one shared H100.", "rev-vdW-DF2 relaxation of a slab in our DFT code, 8 runs (136 to 144 atoms): 276 to 1,021 s each on 16 vCPUs (AMD EPYC, Intel Xeon).", "rev-vdW-DF2 single point on a slab in our DFT code, with a search for lower electronic states, 5 runs (136 to 144 atoms): 92 to 2,360 s each on 16 vCPUs (AMD EPYC, Intel Xeon).", "a search for a fragment's poses with the learned potential PET-MAD (108 atoms): 499 s on 16 vCPUs (AMD EPYC).", "a search for a fragment's poses among spectators with the learned potential PET-MAD (144 atoms): 564 s on 16 vCPUs (Intel Xeon).", "r²SCAN+rVV10 single point on a slab in our DFT code, with a search for lower electronic states, 2 runs (136 to 144 atoms): 387 to 489 s each on 16 vCPUs (AMD EPYC).", "optB88-vdW single point on a slab in our DFT code, with a search for lower electronic states, 2 runs (136 to 144 atoms): 145 to 304 s each on 16 vCPUs (AMD EPYC, Intel Xeon).", "RPBE single point on a slab in our DFT code, with a search for lower electronic states, 2 runs (136 to 144 atoms): 117 to 181 s each on 16 vCPUs (AMD EPYC).", "rev-vdW-DF2 force constants of an adsorbate by finite differences in our DFT code, 2 runs (144 atoms): 1,748 to 2,123 s each on 16 vCPUs (Intel Xeon)."]}